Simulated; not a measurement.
{"formula": "Sr5Zn4In", "space_group": "P4/mmm", "property": "relaxed structure and formation energy", "method": {"name": "r²SCAN", "program": "dft", "known_error": "On alloys and other crystals with few anions or none in our tests, it missed measured formation enthalpies by 0.05 eV per atom and volumes by 1.5% on average. Its competing phases and elements may have used any of our builds. Put on one zero, their energies agreed within 0.13 meV per atom in nine of ten, but about one magnetic run in fifty ended in another state."}, "notes": ["A learned potential took the relaxation's first steps, and DFT finished it. No distortion of lower symmetry was looked for, except any that an order of spins or orbitals brings, so the crystal may be unstable against one.", "The hull is built from a list of measured and predicted phases of these elements, in the same method. Most of those were relaxed by a learned potential and then loosely by DFT, which in a few left the potential's cell as it was.", "The states at the Fermi level are averaged over about 0.1 eV.", "A label such as Sr1 counts that element's sites, in the structure's order.", "The formation energy is relative to fcc Sr (ferromagnetic in r²SCAN, unlike the real metal; the moments lower that metal by about 8 meV per Sr atom), hcp Zn and tetragonal In.", "Our list of phases has no other structure of this formula, so none was compared."], "values": {"formation_energy_eV_per_atom": -0.237, "energy_above_hull_meV_per_atom": 51, "cohesive_energy_eV_per_atom": 1.96, "band_gap_eV": 0.0, "states_at_fermi_level_per_eV_per_atom": 0.67, "unenhanced_sommerfeld_coefficient_mJ_per_K2_per_mol_of_atoms": 1.58, "density_g_per_cm3": 4.49, "volume_Å3_per_atom": 30.14, "magnetic_order": "none", "dimensions_of_bonding": 3, "is_polar": false, "nearest_neighbours_Å": {"Sr–Zn": 3.36, "Sr–In": 3.49}, "neighbours": {"Sr1": "8 Zn at 3.36 Å and 6 Sr (2 at 3.88 and 4 at 3.91 Å)", "Sr2": "8 Zn (4 at 3.38 and 4 at 3.39 Å) and 6 Sr (1 at 3.86, 1 at 3.88 and 4 at 3.91 Å)", "Sr3": "4 Zn at 3.37 Å, 4 In at 3.49 Å and 5 Sr (1 at 3.86 and 4 at 3.91 Å)", "Zn1": "8 Sr (4 at 3.36 and 4 at 3.39 Å)", "Zn2": "8 Sr (4 at 3.37 and 4 at 3.38 Å) [cube]", "In": "8 Sr at 3.49 Å"}, "shortest_distances_of_other_pairs_Å": {"Zn–Zn": 3.84, "In–In": 3.91}, "lowest_mixture_of_other_formulas": [{"formula": "SrZn2", "space_group": "Imma", "share_of_atoms": 0.464, "formation_energy_eV_per_atom": -0.246, "structure_is_from": "the Materials Project"}, {"formula": "Sr28In11", "space_group": "Imm2", "share_of_atoms": 0.354, "formation_energy_eV_per_atom": -0.388, "structure_is_from": "the Materials Project"}, {"formula": "SrZn", "space_group": "Pnma", "share_of_atoms": 0.182, "formation_energy_eV_per_atom": -0.201, "structure_is_from": "the Materials Project"}], "energy_above_that_mixture_meV_per_atom": 51}, "structure": {"cell": {"a": 3.908, "c": 19.739}, "sites": [["Sr", "1a", 0, 0, 0], ["Sr", "2g", 0, 0, 0.1966], ["Sr", "2g", 0, 0, 0.3922], ["Zn", "2h", 0.5, 0.5, 0.0972], ["Zn", "2h", 0.5, 0.5, 0.2948], ["In", "1d", 0.5, 0.5, 0.5]], "relaxed_in": "r²SCAN", "before_relaxation": {"source": "a calculated one from the Alexandria database", "space_group": "P4/mmm", "cell": {"a": 3.948, "c": 19.727}, "sites": [["Sr", "1a", 0, 0, 0], ["Sr", "2g", 0, 0, 0.1972], ["Sr", "2g", 0, 0, 0.3935], ["Zn", "2h", 0.5, 0.5, 0.0975], ["Zn", "2h", 0.5, 0.5, 0.2961], ["In", "1d", 0.5, 0.5, 0.5]]}}, "notes_on_the_results": {"notes": ["The relaxed crystal is itself among the listed phases, one from Alexandria.", "No lower state came from starting with parallel or opposed spins. The first, coarse run had moments, which died in the relaxation."]}, "run_times": {"relaxation_and_ground_state": ["The learned potential PET-MAD, first guess at the structure, which DFT may not use (10 atoms): 16 s on 4 vCPUs (AMD EPYC).", "r²SCAN single point, 10 runs (10 atoms): from 11 s (162 k-points, light settings) to 36 s (128 k-points, spin-polarised, light settings) on 4 vCPUs (AMD EPYC), summing to 3.7 min.", "r²SCAN single point, 2 runs (20 atoms, spin-polarised, light settings): 9 s (81 k-points) and 10 s (64 k-points) on 16 vCPUs (AMD EPYC).", "r²SCAN relaxation, 2 runs (10 atoms, 128 k-points, spin-polarised, 4 steps): 16 s each on 16 vCPUs (AMD EPYC).", "r²SCAN single point with band energies (10 atoms, 144 k-points, bands at 96 k-points): 11 s on 16 vCPUs (AMD EPYC).", "Together these used 32 vCPU-minutes."]}}